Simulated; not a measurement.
{"formula": "Sr2CoO2Cl2", "space_group": "I4/mmm", "property": "lattice thermal conductivity", "of": {"temperature_K": 300}, "method": {"name": "the phonons' Boltzmann equation with three-phonon, four-phonon and isotope scattering but none by spins, and wave-like tunnelling between branches, on forces from r²SCAN+U", "program": "The DFT code, phono3py 4.13 and FourPhonon 1.3, with our own scripts for the force constants", "known_error": "In our test of r²SCAN near 300 K on 44 crystals that are bonded in three dimensions, it lay typically 13% above single crystals' measured values and 50% above polycrystals', and one in ten was off by a factor of 2. None of those was a metal or a magnet, or held hydrogen."}, "notes": ["The crystal is taken as perfectly ordered, and any mixing of its elements on one kind of site, as in a solid solution, would usually lower the conductivity, and greatly if their masses differ widely.", "The conductivity is a mean over directions, for the perfect lattice as it is at 0 K, whether or not that survives to this temperature.", "The force constants were fitted to the forces in 50 randomly displaced supercells, with Born charges found by perturbation theory with PBEsol+U, on the crystal as relaxed in that, with a U of 3.32 eV on Co.", "The strongest bonds set the cubic forces' share, which says little of a loosely held atom.", "The carriers' medians are weighted by the heat that each mode carries, and that of the free path needn't be the product of the other two. These medians follow whichever modes still carry the heat, so more scattering can raise them.", "The carriers' speed along a direction is only its part that way, and the figures that name no direction are of the mean.", "Branches are counted from the lowest at each wavevector.", "The phonons' mesh has 1,350 wavevectors, and a listed mode's share of the heat is that of all its equivalent wavevectors together. The modes nearest Γ also stand for the longer waves that the mesh misses, so their shares, and those of the lowest frequencies, depend on the mesh.", "Tunnelling between branches is in the conductivity, and is left out of the shares of the heat and of the medians.", "The heat capacity and the diffusivity too are the vibrations' alone.", "Wavevectors q are in the reciprocal axes of the conventional cell.", "The remaining notes are on the crystal's structure and ground state.", "In our tests on oxides, the gap in r²SCAN with a U missed measured ones by 0.5 eV on average, and was about as often too wide as too narrow.", "r²SCAN+U can choose the wrong magnetic order, or give one to a crystal that really has none."], "values": {"conductivity_W_per_m_K": 3.9, "conductivity_by_axis_W_per_m_K": {"a": 5.3, "b": 5.3, "c": 1.1}, "isotopically_pure_conductivity_W_per_m_K": 3.9, "conductivity_in_100_nm_grains_W_per_m_K": 3.1, "conductivity_by_axis_within_one_100_nm_grain_W_per_m_K": {"a": 4.2, "b": 4.2, "c": 0.86}, "frequency_below_which_heat_is_carried_in_100_nm_grains_cm-1": {"50%": 82, "90%": 277}, "percent_of_heat_by_the_lowest_three_branches_in_100_nm_grains": 60, "lattice_thermal_diffusivity_mm2_per_s": 1.9, "isochoric_heat_capacity_MJ_per_m3_K": 2.08, "heat_carriers": {"median_free_path_nm": 18, "median_speed_km_per_s": 2.9, "median_lifetime_ps": 6.0, "percent_of_heat_capacity_that_carries_half_the_heat": 1.7}, "heat_carriers_along_the_best_direction": {"median_speed_km_per_s": 2.3, "median_lifetime_ps": 5.9, "percent_of_heat_capacity_that_carries_half_the_heat": 1.3}, "heat_carriers_along_the_worst_direction": {"median_speed_km_per_s": 1.6, "median_lifetime_ps": 8.7, "percent_of_heat_capacity_that_carries_half_the_heat": 0.31}, "frequency_below_which_heat_is_carried_cm-1": {"50%": 76, "90%": 244}, "percent_of_heat_by_frequency_cm-1": {"0 to 50": 29, "50 to 100": 40, "100 to 150": 12, "150 to 200": 6, "200 to 250": 4, "250 to 300": 3, "300 to 350": 2, "over 350": 5}, "percent_of_heat_by_branch": {"1": 14, "2": 28, "3": 25, "4": 4, "5": 8, "6": 1, "7 to 21": 21}, "modes_that_carry_the_most_heat": [{"branch": 3, "at": "q = (1/15, 0, 0)", "equivalent_wavevectors": 4, "frequency_cm-1": 31, "speed_km_per_s": 5.6, "lifetime_ps": 34, "percent_of_heat": 4.5}, {"branch": 3, "at": "q = (2/15, 1/15, 1/3)", "equivalent_wavevectors": 16, "frequency_cm-1": 77, "speed_km_per_s": 5.1, "lifetime_ps": 7.9, "percent_of_heat": 2.6}, {"branch": 3, "at": "q = (1/15, 0, 1/3)", "equivalent_wavevectors": 8, "frequency_cm-1": 41, "speed_km_per_s": 4.7, "lifetime_ps": 12, "percent_of_heat": 2.5}, {"branch": 3, "at": "q = (1/15, 1/15, 1/3)", "equivalent_wavevectors": 8, "frequency_cm-1": 55, "speed_km_per_s": 5.5, "lifetime_ps": 8.9, "percent_of_heat": 2.1}, {"branch": 2, "at": "q = (1/15, 0, 0)", "equivalent_wavevectors": 4, "frequency_cm-1": 22, "speed_km_per_s": 4.0, "lifetime_ps": 29, "percent_of_heat": 1.9}, {"branch": 3, "at": "q = (1/15, 1/15, 0)", "equivalent_wavevectors": 4, "frequency_cm-1": 49, "speed_km_per_s": 6.0, "lifetime_ps": 14, "percent_of_heat": 1.9}, {"branch": 2, "at": "q = (1/15, 0, 1/3)", "equivalent_wavevectors": 8, "frequency_cm-1": 29, "speed_km_per_s": 3.4, "lifetime_ps": 16, "percent_of_heat": 1.7}, {"branch": 1, "at": "q = (1/15, 0, 0)", "equivalent_wavevectors": 4, "frequency_cm-1": 14, "speed_km_per_s": 2.6, "lifetime_ps": 57, "percent_of_heat": 1.6}], "heat_capacity_weighted_anharmonic_linewidth_percent_of_frequency": 3.0, "cubic_forces_at_classical_thermal_displacements_percent_of_harmonic": 17, "four_phonon_percent_of_heat_carrying_phonons_scattering": 10, "tunnelling_percent_of_conductivity": 5}, "structure": {"cell": {"a": 4.057, "c": 15.214}, "sites": [["Sr", "4e", 0, 0, 0.3927], ["Co", "2a", 0, 0, 0], ["O", "4c", 0, 0.5, 0], ["Cl", "4e", 0, 0, 0.1799]], "relaxed_in": "r²SCAN+U (U = 2.3 eV on Co)", "starting_structure": "a calculated one from the Materials Project"}, "ground_state": {"method": "r²SCAN+U", "program": "dft", "energy_above_hull_meV_per_atom": 0, "magnetic_order": "antiferromagnetic"}, "notes_on_the_results": {"notes": ["The forces are those of the antiferromagnetic state that was calculated, at 0 K. Its spins or orbitals then have less symmetry than the crystal, so the fit averages the force constants over their domains, and misses the harmonic forces by 0.9%. Heat that the spins carry is left out, and so is their scattering of phonons. That scattering would lower the lattice's part, above all where the spins are disordered. In our test at 300 K, MnF₂, MnO and MnTe, and NiO and Fe₂O₃ with a U, came out at 0.7 to 1.4 times their measured conductivities, but Cr₂O₃ at 3.4 times.", "The conductivity would be 13% higher without four-phonon scattering, and unchanged in the relaxation-time approximation.", "Our own correction for the longest sound waves, which phono3py's mesh samples poorly, gives 8% of the conductivity.", "The grains' walls are taken to scatter every phonon. The conductivity in grains includes 0.21 W/(m K) of tunnelling, which was calculated again with the walls' scattering added to the modes' widths. The values by axis within one grain include tunnelling.", "Tunnelling isn't calculated again for the mean values without four-phonon scattering and with one isotope of each element, but is held at 0.21 W/(m K).", "By the fitted force constants, the lowest optical mode at Γ is 92 cm⁻¹, moving the atoms mostly perpendicular to c, with 85% of its kinetic energy on Sr and 15% on Cl; and the lowest mode of the waves that double the cell, at the zone-boundary point q = (0, 0, 1), is 42 cm⁻¹, moving the atoms mostly perpendicular to c, with 59% of its kinetic energy on Sr, 20% on Co and 11% on O. A mode can be low because its atoms are heavy, so these shares needn't show which atom is held most loosely.", "A separate calculation of its harmonic spectrum, by frozen waves, found no imaginary mode at its own wavevectors."]}, "run_times": {"this_property": ["Drawing of randomly displaced supercells: 1 s on 4 vCPUs (Intel Xeon).", "r²SCAN+U single point, 54 runs (spin-polarised): from 36 s (56 atoms, 4 k-points) to 2.1 min (70 atoms, 9 k-points) on 16 vCPUs (AMD EPYC), summing to 59 min.", "PBEsol+U single point, 5 runs (14 atoms, spin-polarised): from 6 s (24 k-points, light settings) to 21 s (160 k-points) on 4 vCPUs (AMD EPYC), summing to 54 s.", "PBEsol+U search for the lowest filling of the orbitals, 2 runs (14 atoms, 15 k-points, spin-polarised, light settings): 5 to 34 s each on 4 vCPUs (AMD EPYC).", "PBEsol+U relaxation (14 atoms, 36 k-points, spin-polarised, 6 steps): 18 s on 4 vCPUs (AMD EPYC).", "PBEsol+U single point with band energies, 2 runs (14 atoms, 160 k-points, spin-polarised): 12 s (bands at 63 k-points) and 14 s (bands at 42 k-points) on 16 vCPUs (AMD EPYC).", "PBEsol+U single point with band energies (14 atoms, 160 k-points, bands at 17 k-points, spin-polarised): 23 s on 4 vCPUs (AMD EPYC).", "PBEsol+U DFPT permittivity and Born charges with their ground state (14 atoms, 75 k-points, further k-points of its own for the field's response, spin-polarised): 51 s on 16 vCPUs (AMD EPYC).", "phono3py and FourPhonon, phonon Boltzmann transport with three-phonon scattering and randomly sampled four-phonon processes, after a fit of force constants to given forces (7 atoms, 1,350 three-phonon q-points): 3.9 min on 16 vCPUs (AMD EPYC).", "Together these used 17 vCPU-hours."]}}